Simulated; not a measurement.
{"formula": "HgOsCl6", "space_group": "C2/c", "property": "effective masses", "method": {"name": "r²SCAN+rVV10 without spin–orbit coupling or phonons, as the bare bands' conductivity masses, averaged over each edge's carriers at 300 K", "program": "The DFT code and BoltzTraP2 26.3.1"}, "notes": ["A carrier's mass is the harmonic mean over directions.", "The distance to the next band is the least at one k-point, among the states within 0.1 eV of the edge.", "Spin–orbit coupling on its heavy atoms can change the masses markedly.", "The moments are held in their order, which a real crystal may have lost at 300 K. Another order, even of nearly the same energy, can halve or double a heavy mass.", "Values are capped at 50 mₑ. A heavier mass is only rough, and the interpolation's noise can make it far too light.", "The remaining notes are on the crystal's structure and ground state.", "Without a U, the gap in r²SCAN+rVV10 of a compound with moments on an open d shell can be several times too narrow.", "With spin–orbit coupling a gap in r²SCAN+rVV10 is usually too narrow, so it needn't be nearer the real one than the gap without.", "The magnetic orders were compared without spin–orbit coupling, which is strong on Os, and can change which is lowest.", "r²SCAN+rVV10 can choose the wrong magnetic order, or give one to a crystal that really has none."], "caution": "Some of these results are doubtful; see the notes after them.", "structure": {"cell": {"a": 10.838, "b": 6.03, "c": 13.5, "beta": 109.2}, "sites": [["Hg", "4e", 0, 0.5903, 0.25], ["Os", "4c", 0.25, 0.25, 0], ["Cl", "8f", 0.1485, 0.4097, 0.1058], ["Cl", "8f", 0.0514, 0.0952, 0.8961], ["Cl", "8f", 0.2015, 0.56, 0.8892]], "relaxed_in": "r²SCAN+rVV10", "starting_structure": "a calculated one from the Alexandria database"}, "values": {"electron_mass_mₑ": 22, "electron_masses_by_direction_mₑ": {"along b": 15, "at 6° from [101]": 20, "at 19° from [10−1]": 47}, "electron_density_of_states_mass_mₑ": 10, "effective_density_of_conduction_states_at_300_K_per_cm3": 8.2e+20, "distance_to_the_next_conduction_band_of_its_spin_eV": 0.0, "hole_mass_mₑ": 1.2, "hole_masses_by_direction_mₑ": {"along [101]": 0.39, "along b": 46, "at 13° from [10−1]": "over 50"}, "hole_density_of_states_mass_mₑ": 5.9, "effective_density_of_valence_states_at_300_K_per_cm3": 3.6e+20, "distance_to_the_next_valence_band_of_its_spin_eV": 0.39}, "ground_state": {"method": "r²SCAN+rVV10", "program": "dft", "energy_above_hull_meV_per_atom": 21, "magnetic_order": "antiferromagnetic"}, "notes_on_the_results": {"notes": ["Holes: 0.39 mₑ along [101], 46.3 along b and 300 at 13° from [10−1], with a harmonic mean of 1.17. Their density-of-states mass, with all bands and valleys, is 5.86 mₑ. At the edge's own wavevector, the next band of its spin lies 0.48 eV lower. Among the states within 0.1 eV of the edge, that vertical distance falls to about 0.39 eV.", "The gap of these bands, 0.81 eV, is well under HSE06's, 1.86, so their edges may be other states than the real ones, or have other shapes.", "The magnetic cell is twice as large as the crystal's primitive cell. That folds the bands, so the next band can be the same one, brought from another wavevector.", "The remaining notes are on the crystal's structure and ground state.", "The crystal's relaxation moved far from the starting structure.", "The ground state's band edges weren't searched for again with spin–orbit coupling, so its gap with that may be too wide.", "By the formula's charges, its Os has four 5d electrons, and in an octahedron spin–orbit coupling usually leaves such an ion with no moment (J = 0). So the real crystal may well have no moments on Os, and no order of them. In our tests K₂OsBr₆ and Ba₂YIrO₆ kept their moments even with the coupling, though both are really non-magnetic (Warzanowski et al., doi:10.1103/PhysRevB.108.125120, 2023; and Hammerath et al., arXiv:1707.06027, 2017)."], "on_the_method": {"known_error": "We have no test on magnets or on bands as narrow as its electrons', whose masses depend strongly on the functional, and whose real carriers often hop as small polarons."}}, "run_times": {"this_property": ["r²SCAN+rVV10 single point with band energies, 6 runs (32 atoms, 50 k-points, spin-polarised): from 40 s (bands at 21 k-points) to 8.7 min (bands at 320 k-points) on 16 vCPUs, summing to 25 min.", "BoltzTraP2, band interpolation and Boltzmann transport (32 atoms, 12 bands, 665 irreducible k-points): 10 s on 4 vCPUs (AMD EPYC).", "Together these used 6.7 vCPU-hours."]}}